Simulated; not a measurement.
{"formula": "CaLaIn2", "space_group": "Fm-3m", "property": "plasma frequency and Fermi velocity", "method": {"name": "r²SCAN", "program": "The DFT code and BoltzTraP2 26.3.1", "known_error": "In our tests on 28 metals, its plasma frequencies missed the measured ones by 13% in the median and were mostly too high, most of all in the magnets Fe and FeSn, at 1.7 and 2.6 times the measured."}, "notes": ["BoltzTraP2 interpolated the bands from 413 irreducible k-points. The sums over the Fermi surface are at 300 K, without spin–orbit coupling. The plasma frequency is Drude's, unscreened. All electrons are taken to have one mean free path λ, which isn't calculated. Correlations that make electrons heavier are left out."], "structure": {"cell": {"a": 7.81}, "sites": [["Ca", "4a", 0, 0, 0], ["La", "4b", 0.5, 0.5, 0.5], ["In", "8c", 0.25, 0.25, 0.25]], "relaxed_in": "r²SCAN", "starting_structure": "a calculated one from the Alexandria database"}, "values": {"plasma_frequency_eV": 4.67, "rms_fermi_velocity_1e5_m_per_s": 6.42, "resistivity_times_mean_free_path_1e-16_ohm_m2": 15.1}, "ground_state": {"method": "r²SCAN", "program": "dft", "energy_above_hull_meV_per_atom": 7, "magnetic_order": "none"}, "notes_on_the_results": {"notes": ["On their own k-mesh, these sums have 0.60 states per eV and atom at the Fermi level."]}, "run_times": {"this_property": ["r²SCAN single point with band energies, 7 runs (4 atoms, 7×7×7 k-mesh): from 7 s (bands at 35 k-points) to 27 s (bands at 320 k-points) on 4 vCPUs (AMD EPYC), summing to 1.9 min.", "BoltzTraP2, band interpolation and Boltzmann transport, 4 runs (4 atoms, 4 bands): from 7 s (35 irreducible k-points) to 10 s (413 irreducible k-points) on 4 vCPUs (AMD EPYC), summing to 33 s.", "Together these used 9.9 vCPU-minutes."]}}